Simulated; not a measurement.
{"formula": "La3Cu4Sn2Ge2", "space_group": "Immm", "property": "Mössbauer parameters", "of": {"nucleus": "119Sn"}, "method": {"name": "r²SCAN", "program": "dft", "known_error": "In our tests its isomer shifts missed 27 measured ones by 0.12 mm/s on average, and its splittings were typically a quarter off, and too large for tin(II)."}, "notes": ["The parameters are for atoms at rest. Velocities are for the γ ray of 23.87 keV. The splitting has the sign of eQVzz, for the excited level's tabulated quadrupole moment Q of −132 mb (Stone, IAEA, INDC(NDS)-0833, 2021).", "The isomer shift is against CaSnO₃ or SnO₂, from the density at the nucleus by a straight line that is fitted to the measured shifts of 27 sites. How well it ranks similar crystals hasn't been tested.", "Spin–orbit coupling is left out, which can move the gradients at and beside Sn. In our tests it moved some heavy elements' by next to nothing, and Bi's in Bi₂Se₃ by over half.", "Where the asymmetry is near 1, the signs and Vzz's axis say little."], "values": {"sites": {"Sn": {"isomer_shift_mm_per_s": 1.74, "quadrupole_splitting_mm_per_s": 1.0, "Vzz_1e21_V_per_m2": -10.7, "asymmetry": 0.9, "Vzz_axis": "along c"}}}, "structure": {"cell": {"a": 4.551, "b": 6.839, "c": 14.97}, "sites": [["La", "2a", 0, 0, 0], ["La", "4j", 0.5, 0, 0.3694], ["Cu", "8l", 0, 0.3182, 0.344], ["Sn", "4i", 0, 0, 0.2172], ["Ge", "4h", 0, 0.185, 0.5]], "relaxed_in": "r²SCAN", "starting_structure": "a calculated one from the Open Quantum Materials Database"}, "ground_state": {"method": "r²SCAN", "program": "dft", "energy_above_hull_meV_per_atom": 0, "magnetic_order": "none"}, "notes_on_the_results": {"notes": ["By Löwdin's projections, Sn's valence shell holds 1.42 s and 3.31 p electrons, of which the p orbital along the axis of Vzz holds 1.14 electrons, and the two across it 1.08 each on average. These counts move charge from anions to cations, so they compare only between sites with like neighbours, and to about 0.03 electron. In our tests an imbalance of under 0.2 electron followed the gradient poorly. In a few test crystals an s electron was worth about +3.6 mm/s of shift, and a p electron −0.4."]}, "run_times": {"this_property": ["r²SCAN single point with electric field gradients, 2 runs (11 atoms): 17 s (432 k-points) and 19 s (960 k-points) on 16 vCPUs (AMD EPYC).", "r²SCAN single point (11 atoms, 432 k-points): 15 s on 16 vCPUs (AMD EPYC).", "Together these used 14 vCPU-minutes."]}}